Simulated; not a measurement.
{"formula": "VNiGe", "space_group": "Pnma", "property": "surface energy and work function", "of": {"face": "(1 0 0)", "termination": "V, with Ni at 0.71 Å beneath it as cut"}, "method": {"name": "r²SCAN on a slab", "program": "dft", "known_error": "In our r²SCAN tests on four faces of Fe and Ni, work functions were 0.25 to 1.0 eV too low, and Fe's mean surface energy matched measurement; other magnets' are untested."}, "notes": ["The slab was started in the crystal's magnetic order, and no other was tried at the face.", "The surface stress is rough: in our test on one face of a metal, it went from 0.8 to 1.9 N/m with the mesh and the thickness.", "The moments are sizes, for each element's outermost atoms, however deep those lie. Each is within a sphere whose radius is about 0.4 of its atom's shortest bond, so a change in that bond at the face changes the value by that alone.", "The cut breaks 22.8 V–Ni (2.79 to 2.85 Å), 15.2 V–Ge (2.58 Å), 15.2 V–V (3.13 to 3.23 Å), 7.6 Ni–Ge (2.36 Å) and 7.6 Ni–Ni (2.69 Å) bonds per nm², for the two new faces together.", "The slab is bare and stoichiometric. A learned potential (PET-OMat) chose its cut and starting positions, from which r²SCAN relaxed it. A reconstruction may have been missed, and no other thickness was tried.", "The remaining notes are on the crystal's structure and ground state.", "r²SCAN can give a metal moments that are too large, or that the real one lacks, and can choose the wrong order.", "r²SCAN's large moments on V made several metals' volumes over 5% too large in our tests."], "caution": "Some of these results are doubtful; see the notes after them.", "structure": {"cell": {"a": 5.991, "b": 3.771, "c": 6.994}, "sites": [["V", "4c", 0.0259, 0.25, 0.1859], ["Ni", "4c", 0.1452, 0.25, 0.5587], ["Ge", "4c", 0.2586, 0.25, 0.8778]], "relaxed_in": "r²SCAN", "starting_structure": "a calculated one from the Materials Project", "slab": {"atoms": 24, "thickness_A": 12.0, "surface_cell": {"a": 3.77, "b": 6.99, "gamma": 90.0}}}, "values": {"surface_energy_J_per_m2": 2.1, "work_function_eV": 3.82, "tensile_surface_stress_averaged_over_directions_N_per_m": -4.1, "outer_atoms_move_out_from_slab_middle_A": {"V": -0.46}, "moment_within_spheres_of_topmost_atoms_μB": {"V": 1.77}, "their_moment_within_spheres_in_the_crystal_μB": {"V": 1.72}}, "ground_state": {"method": "r²SCAN", "program": "dft", "energy_above_hull_meV_per_atom": 0, "magnetic_order": "antiferromagnetic"}, "notes_on_the_results": {"notes": ["Relaxing forms new Ni–Ge bonds of 2.51 Å in place of severed ones.", "It moves Ni atoms by up to 1.1 Å, so the values are of a face that has rearranged, and may no longer end as it was cut."]}, "run_times": {"this_property": ["The learned potential PET-OMat, first guess at the structure, which DFT may not use (12 atoms): 8 s on 4 vCPUs (AMD EPYC).", "The learned potential PET-OMat, screening and relaxations of candidate slabs, 3 runs (at most 96 atoms): from 42 s (1 face) to 4.2 min (13 faces) on 16 vCPUs (AMD EPYC), summing to 6.0 min.", "r²SCAN relaxation in a fixed cell, 3 runs (spin-polarised, cell with vacuum): from 97 s (24 atoms, 70 k-points, 5 steps) to 5.0 min (24 atoms, 60 k-points, 11 steps) on 16 vCPUs, summing to 10 min.", "r²SCAN single point, 6 runs (spin-polarised): from 50 s (12 atoms, 1,320 k-points) to 4.2 min (60 atoms, 48 k-points, cell with vacuum) on 16 vCPUs (AMD EPYC), summing to 11 min.", "Together these used 7.2 vCPU-hours.", "These runs were for 3 cuts of its faces together."]}}